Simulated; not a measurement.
{"formula": "SrV6O11", "space_group": "Cmcm", "property": "lattice thermal conductivity", "of": {"temperature_K": 300}, "method": {"name": "harmonic phonons by finite displacements in r²SCAN+U", "program": "Our DFT code for the forces and phonopy 4.13 for the interpolation, with our own scripts for the force constants and sums", "known_error": "In our tests of r²SCAN, 11 of 136 crystals with a measured structure had an imaginary mode, and in 7 crystals whose lowest mode was at 20i to 73i cm⁻¹, VASP's lay within 9 cm⁻¹ of it."}, "notes": ["The electrons are smeared by 0.15 eV, which weakens any anomaly that comes from the Fermi surface.", "r²SCAN can invent an imaginary mode in a magnetic metal: in our test it gave a stable ferromagnet (hcp Co) a large one, in two programs.", "The k-points can move a metal's low modes far: in our tests a denser mesh raised one by half in one metal, and made a large imaginary one real in another.", "The spectrum is that of this magnetic state, and weak moments that the real metal lacks could hide an instability.", "Wavevectors q are in the reciprocal axes of the conventional cell. After ≡ comes the shortest equivalent one.", "The remaining notes are on the crystal's structure and ground state.", "r²SCAN+U can choose the wrong magnetic order, or give one to a crystal that really has none.", "With a U, an order of the d orbitals can distort a crystal far more than it really does."], "caution": "Some of these results are doubtful; see the notes after them.", "structure": {"cell": {"a": 5.739, "b": 10.213, "c": 13.028}, "sites": [["Sr", "4c", 0, 0.166, 0.25], ["V", "4a", 0, 0, 0], ["V", "4c", 0, 0.8314, 0.25], ["V", "8d", 0.25, 0.25, 0], ["V", "8f", 0, 0.4972, 0.6445], ["O", "4c", 0, 0.6601, 0.25], ["O", "8f", 0, 0.1683, 0.5914], ["O", "8f", 0, 0.3236, 0.0811], ["O", "8g", 0.2282, 0.4267, 0.25], ["O", "16h", 0.2401, 0.0884, 0.0817]], "relaxed_in": "r²SCAN+U (U = 1 eV on V)", "starting_structure": "a calculated one from the Materials Project"}, "values": {"conductivity_W_per_m_K": null}, "ground_state": {"method": "r²SCAN+U", "program": "our DFT code", "energy_above_hull_meV_per_atom": 6, "magnetic_order": "ferrimagnetic", "kind_of_order_is_decided_in_this_method": false}, "notes_on_the_results": {"notes": ["No conductivity was calculated, since the Boltzmann equation needs every phonon to be real.", "The imaginary modes weren't calculated again with more k-points, although too few can make one where the bands are steep.", "There are imaginary modes at 4 of the 6 wavevectors that were calculated. The lowest calculated mode is 587i cm⁻¹ at the zone-boundary point q = (1, 0, 0) ≡ (0, 1, 0). It has 99% of its kinetic energy on O, and moves the atoms mostly along a. O moves furthest. So the crystal, as calculated, would distort at 0 K.", "Its d or f orbitals are ordered, and how its modes split depends on which of their states the search found.", "The remaining notes are on the crystal's structure and ground state.", "The crystal's relaxation began in space group P6_3/mmc with 36 atoms in the primitive cell, and didn't keep that symmetry.", "Learned potentials relaxed some other structures of this formula and put them higher, and DFT didn't calculate them, so one may still be lower.", "The magnetic order is undecided, since the lowest states are too close to rank with confidence.", "The crystal comes out as a metal with its U, which suits insulators: a U favours moments, and an order of charges or orbitals that would open a gap can be missed."]}, "run_times": {"this_property": ["Our DFT code, r²SCAN+U single point, 146 runs (spin-polarised): from 49 s (36 atoms, 128 k-points) to 14 min (72 atoms, 64 k-points) on 16 vCPUs, summing to 17 h.", "phonopy, phonon spectrum and thermal properties from given force constants (36 atoms): 4 s on 4 vCPUs (AMD EPYC).", "phonopy, phonon density of states from given force constants (36 atoms): 2 s on 4 vCPUs (AMD EPYC).", "Together these used 276 vCPU-hours."]}}